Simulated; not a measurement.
{"formula": "CdP2O6", "space_group": "Pbca", "property": "electric field gradients and quadrupole couplings", "method": {"name": "r²SCAN", "program": "dft", "known_error": "In our tests on 74 crystals, 83 quadrupole couplings of various elements lay typically 10% from the measured ones, and within 25% four times in five, though small ones can be far off."}, "notes": ["The gradients are for atoms at rest. Vzz is the tensor's principal value of largest size. A coupling is the size of eQVzz/h, for the isotope's tabulated quadrupole moment Q (Stone, IAEA, INDC(NDS)-0833, 2021). A site's number counts its element's sites in the structure's order.", "The remaining notes are on the crystal's structure and ground state.", "The gap in r²SCAN is typically 20 to 30% too narrow, by our tests."], "values": {"sites": {"Cd": {"Vzz_1e21_V_per_m2": -8.27, "asymmetry": 0.56}, "P1": {"Vzz_1e21_V_per_m2": -7.03, "asymmetry": 0.55}, "P2": {"Vzz_1e21_V_per_m2": -6.9, "asymmetry": 0.62}, "O1": {"Vzz_1e21_V_per_m2": 9.03, "asymmetry": 0.16, "Vzz_axis": "towards a neighbouring P", "isotope": "17O", "quadrupole_coupling_size_MHz": 5.59, "highest_NQR_line_MHz": 1.67}, "O2": {"Vzz_1e21_V_per_m2": 8.65, "asymmetry": 0.39, "Vzz_axis": "towards a neighbouring P", "isotope": "17O", "quadrupole_coupling_size_MHz": 5.36, "highest_NQR_line_MHz": 1.56}, "O3": {"Vzz_1e21_V_per_m2": 9.04, "asymmetry": 0.5, "Vzz_axis": "towards a neighbouring P", "isotope": "17O", "quadrupole_coupling_size_MHz": 5.6, "highest_NQR_line_MHz": 1.61}, "O4": {"Vzz_1e21_V_per_m2": 13.7, "asymmetry": 0.27, "Vzz_axis": "at 22° to its shortest bond (to P)", "isotope": "17O", "quadrupole_coupling_size_MHz": 8.49, "highest_NQR_line_MHz": 2.51}, "O5": {"Vzz_1e21_V_per_m2": 13.3, "asymmetry": 0.39, "Vzz_axis": "at 26° to its shortest bond (to P)", "isotope": "17O", "quadrupole_coupling_size_MHz": 8.26, "highest_NQR_line_MHz": 2.41}, "O6": {"Vzz_1e21_V_per_m2": 8.84, "asymmetry": 0.51, "Vzz_axis": "towards a neighbouring P", "isotope": "17O", "quadrupole_coupling_size_MHz": 5.47, "highest_NQR_line_MHz": 1.57}}}, "structure": {"cell": {"a": 7.043, "b": 9.642, "c": 13.689}, "sites": [["Cd", "8c", 0.0515, 0.008, 0.2063], ["P", "8c", 0.0838, 0.6988, 0.097], ["P", "8c", 0.1855, 0.7107, 0.8938], ["O", "8c", 0.0157, 0.7039, 0.3722], ["O", "8c", 0.1375, 0.6529, 0.6032], ["O", "8c", 0.1405, 0.598, 0.1757], ["O", "8c", 0.1422, 0.1845, 0.4121], ["O", "8c", 0.1584, 0.6341, 0.9968], ["O", "8c", 0.2439, 0.6002, 0.8223]], "relaxed_in": "r²SCAN", "starting_structure": "a calculated one from the Materials Project"}, "ground_state": {"method": "r²SCAN", "program": "dft", "energy_above_hull_meV_per_atom": 0, "magnetic_order": "none"}, "notes_on_the_results": {"notes": ["By Löwdin's projections, O3's p orbital along the axis of Vzz holds 1.58 electrons, and the two across it 1.80 each on average; O4's p orbital along the axis of Vzz holds 1.48 electrons, and the two across it 1.81 each on average; O5's p orbital along the axis of Vzz holds 1.47 electrons, and the two across it 1.80 each on average. These counts move charge from anions to cations, so they compare only between sites with like neighbours, and to about 0.03 electron. In our tests such counts followed large changes of a gradient, but not always those of about 10%."]}, "run_times": {"this_property": ["r²SCAN single point with electric field gradients (72 atoms, 48 k-points): 45 s on 16 vCPUs (Intel Xeon).", "r²SCAN single point (72 atoms, 48 k-points): 72 s on 16 vCPUs (Intel Xeon).", "Together these used 31 vCPU-minutes."]}}